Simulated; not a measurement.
{"step": "BHF2* → BF2* + H*", "face": "W(110)", "about": "Part of a network of reactions for the thermal atomic layer deposition of W on itself. The slab was cut from the crystal at rev-vdW-DF2's lattice (a = 3.172 Å), and is 6.7 Å thick, with its lowest 50% of atoms held. In rev-vdW-DF2's tests of this slab with Cl, CO and an adatom, a finer k-mesh than the energies' moved an energy of adsorption by up to 0.04 eV (2.1%), a wider cell (where the site was the same) by 0.010 eV (0.5%), and more held layers by 0.02 eV (0.8%), where the percentages are of those energies' mean size.", "method": "Plane-wave PAW DFT in our DFT code. rev-vdW-DF2 made the structures and vibrations, from starts that learned potentials proposed, and r²SCAN+rVV10, optB88-vdW and RPBE are single points on those structures. optB88-vdW is close kin to rev-vdW-DF2, so their agreement shows little, and RPBE has no dispersion, so it binds large fragments too weakly. A star marks what is adsorbed. Each fragment is alone in its cell on a clean face, where a film that grows is crowded and rough. Energies are electronic, with no zero-point energy unless they say so. The slab is W64, with its lowest 32 atoms held, in a cell of 1.14 nm² by 22.5 Å, with a dipole correction. Its k-mesh is 3×3 for structures and 3×3 for energies, which are extrapolated from a Gaussian smearing of 0.2 eV. Each energy had a search for lower electronic states. rev-vdW-DF2's also tested for a magnet, and the other methods have spin only where it found one. Wavenumbers are with the slab held still, so by the reduced mass the stretch of a bond to one of its atoms is too low, by up to about half where that atom is much the lighter. Reactants and products are each at their lowest found, and apart, from runs that aren't among those timed here. Free molecules and solids were relaxed in rev-vdW-DF2 too, in cells and meshes of their own, and each method has one cutoff for them and the slab. Atoms count as bonded within 1.22 times the sum of their covalent radii plus 0.1 Å, and hollows of different stacking aren't told apart.", "search": "The learned potential PET-MAD began 18 scans and 40 guesses with the bonds half made, and refined the lowest, which it also tried at 24 other places. Another learned potential climbed from 32 copies of the lowest tops. DFT tried 3 of the lowest paths, and a lower one may exist. Moves between sites and conformers are taken to be faster than the step. One calculator jumped between all these structures, which is the likely cause of any warning on its trajectory's energy.", "known_errors": ["Against 15 barriers of small molecules on Ru, Rh, Ir and NiAl, derived from measurements (three are those of functionals that match molecular beams, one of them RPBE), the mean absolute error was 0.41 eV (46% of the mean size) in rev-vdW-DF2, 0.50 (55%) in r²SCAN+rVV10, 0.35 (39%) in optB88-vdW and 0.16 (18%) in RPBE. On average rev-vdW-DF2 put the 7 from the gas 0.56 eV (77%) too low, the 5 splittings on the surface 0.29 eV (31%) too low and the 3 recombinations 0.28 eV (22%) too high. In rev-vdW-DF2, 29 differences between them of over 0.2 eV (0.87 on average) were 58% off, and 86% had the right sign. So rev-vdW-DF2 missed our pass mark (0.2 eV and 25%, with differences under 50% off and 85% right in sign). RPBE met it. Trends between faces are barely tested. No measured case had a halogen, a precursor or a large ligand, or was on Mo or a silicide.", "A random 162 steps were searched again on PET-MAD alone, about three times as hard and from another seed. In rev-vdW-DF2 its top was over 0.1 eV lower (about 14% of a typical barrier) in 24, and that much higher in 11. Only 10 of the lower ones were converged saddles that lead to the products, and those were at most 0.5 eV lower.", "As a test of the program alone, VASP made r²SCAN+rVV10 single points on the same structures for 1099 steps of smaller fragments without spin. Its barriers differed from our DFT code's by a mean 0.004 eV (0.6% of their mean size), and by at most 0.03."], "outcome": "The top is a saddle that was converged on DFT's forces, with a negative curvature along its mode. DFT relaxations from its two sides gave the structures before and after it. Those could stop at 0.05 eV/Å, so either may be a shelf and no true minimum.", "top_above_the_reactants_eV": {"rev-vdW-DF2": 0.21, "r²SCAN+rVV10": 0.25, "optB88-vdW": 0.22, "RPBE": 0.16, "range": "0.09 eV, 43% of their mean size (0.04 eV without RPBE)"}, "top_above_the_free_molecule_eV": {"rev-vdW-DF2": -1.01, "r²SCAN+rVV10": -1.31, "optB88-vdW": -0.93, "RPBE": -0.44, "range": "0.87 eV, 94% of their mean size (0.38 eV without RPBE)", "signs": "agree"}, "reaction_energy_eV": {"rev-vdW-DF2": 0.0, "r²SCAN+rVV10": 0.0, "optB88-vdW": 0.0, "RPBE": -0.1, "range": "0.10 eV, of values near zero (0.00 eV without RPBE)", "signs": "too near zero to tell"}, "rates": {"about": "By transition-state theory, at kT/h over the highest in free energy of the top and the two sides, with no tunnelling, diffusion or count of equivalent paths. Where two fragments meet, a constant is per site, and is to be multiplied by both coverages. The adsorbate's atoms vibrate harmonically on a rigid slab, with imaginary modes and those under 50 cm⁻¹ raised to that, which understates the entropy of what is loosely bound.", "°C": [200, 300, 400], "forward": {"rev-vdW-DF2_zero_point_change_to_the_top_eV": -0.1, "rev-vdW-DF2_prefactor_over_the_top_at_300_°C_per_s": "2.0e+13", "log10_rate_constant_per_s": {"rev-vdW-DF2": [12.0, 12.3, 12.5], "r²SCAN+rVV10": [11.5, 11.9, 12.2], "optB88-vdW": [11.9, 12.2, 12.5], "RPBE": [12.5, 12.8, 12.9], "range": [1.0, 0.9, 0.7], "range_without_RPBE": [0.5, 0.4, 0.3]}}, "backward": {"rev-vdW-DF2_zero_point_change_to_the_top_eV": -0.04, "rev-vdW-DF2_prefactor_over_the_top_at_300_°C_per_s": "4.6e+12", "log10_rate_constant_per_s": {"rev-vdW-DF2": [10.7, 11.1, 11.4], "r²SCAN+rVV10": [10.2, 10.7, 11.0], "optB88-vdW": [10.6, 11.0, 11.3], "RPBE": [10.2, 10.7, 11.0], "range": [0.5, 0.4, 0.4], "range_without_RPBE": [0.5, 0.4, 0.4]}}, "from_the_gas": {"about": "Of an ideal gas that is trapped at every collision, and then either leaves or takes this step, on 15 sites a nm².", "collisions_per_site_and_s_at_10_Pa": [11000.0, 10000.0, 9600.0], "log10_chance_per_collision": {"rev-vdW-DF2": [0.0, 0.0, 0.0], "r²SCAN+rVV10": [0.0, 0.0, 0.0], "optB88-vdW": [0.0, 0.0, 0.0], "RPBE": [0.0, -0.1, -0.2], "range": [0.0, 0.1, 0.2], "range_without_RPBE": [0.0, 0.0, 0.0]}}}, "in_rev-vdW-DF2": {"apart": {"BHF2*": "F to 1 W (×2); B to 3 W; H to 1 W", "BF2*": "B to 2 W; F to 1 W", "H*": "H to 3 W"}, "along_the_path": {"before": {"eV_against_the_top_on_the_structures_mesh": -0.18, "parting_B2–H3_Å": 1.36, "bonded": "F to 1 W; B to 3 W; H to 1 W"}, "top": {"eV_against_the_top_on_the_structures_mesh": 0.0, "parting_B2–H3_Å": 1.8, "bonded": "F to 1 W; B to 3 W; H to 1 W"}, "after": {"eV_against_the_top_on_the_structures_mesh": -0.23, "parting_B2–H3_Å": 3.45, "bonded": "F to 1 W; B to 2 W; H to 3 W"}}, "at_the_top": {"bonds_to_the_slab_Å": {"F1–W(s)": [2.31], "B2–W(s)": [2.36, 2.54, 2.74], "H3–W(s)": [1.83]}, "own_bonds_Å": {"F1–B2": 1.44, "B2–F4": 1.34}, "bader_charge_e": -0.82, "bader_charges_e": {"F1": -0.84, "B2": 1.22, "H3": -0.36, "F4": -0.84}, "work_function_eV": {"clean": 5.02, "with_it": 5.21}, "d_band_centre_of_the_bonded_atoms_when_clean_eV": 0.0, "largest_move_of_a_slab_atom_Å": 0.1, "wavenumbers_cm-1": "479i 67 99 129 204 244 375 519 596 823 1174 1595", "structure_Å": "F1 0.00 0.00 2.26; B2 0.23 1.39 1.96; H3 1.96 1.11 1.53; F4 0.09 2.12 3.07; W(s) -0.35 -0.46 0.02; W(s) -1.22 2.17 0.02; W(s) 1.47 2.12 0.09"}}, "notes": ["No barrier was sought between the gas and its adsorbed state."], "run_times": ["a search for a fragment's poses with the learned potential PET-MAD (68 atoms): 316 s on 16 vCPUs (AMD EPYC).", "a search for a step's saddles with the learned potential PET-MAD (68 atoms): 764 s on 16 vCPUs (Intel Xeon).", "rev-vdW-DF2 search for a saddle and its ends in our DFT code, with the learned potential PET-MAD choosing the steps, 2 runs (68 atoms): 1,595 to 2,979 s each on 16 vCPUs (Intel Xeon).", "rev-vdW-DF2 relaxation of a slab in our DFT code (64 atoms): 78 s on 16 vCPUs (Intel Xeon).", "rev-vdW-DF2 single point on a slab in our DFT code, with a search for lower electronic states, 3 runs (64 to 68 atoms): 35 to 337 s each on 16 vCPUs (AMD EPYC).", "r²SCAN+rVV10 single point on a slab in our DFT code, with a search for lower electronic states, 2 runs (64 to 68 atoms): 152 to 196 s each on 16 vCPUs (Intel Xeon).", "optB88-vdW single point on a slab in our DFT code, with a search for lower electronic states, 2 runs (64 to 68 atoms): 50 to 75 s each on 16 vCPUs (AMD EPYC).", "RPBE single point on a slab in our DFT code, with a search for lower electronic states, 2 runs (64 to 68 atoms): 36 to 40 s each on 16 vCPUs (AMD EPYC).", "searches for saddles and their ends with a learned potential, and not DFT (68 atoms): 25 s on one shared H100.", "rev-vdW-DF2 force constants of an adsorbate by finite differences in our DFT code (68 atoms): 676 s on 16 vCPUs (AMD EPYC)."]}